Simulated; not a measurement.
{"formula": "La3NiSn3Ge2", "space_group": "P-62m", "property": "Mössbauer parameters", "of": {"nucleus": "119Sn"}, "method": {"name": "r²SCAN", "program": "dft", "known_error": "In our tests its isomer shifts missed 27 measured ones by 0.12 mm/s on average, and its splittings were typically a quarter off, and too large for tin(II)."}, "notes": ["The parameters are for atoms at rest. Velocities are for the γ ray of 23.87 keV. The splitting has the sign of eQVzz, for the excited level's tabulated quadrupole moment Q of −132 mb (Stone, IAEA, INDC(NDS)-0833, 2021).", "The isomer shift is against CaSnO₃ or SnO₂, from the density at the nucleus by a straight line that is fitted to the measured shifts of 27 sites. How well it ranks similar crystals hasn't been tested.", "Spin–orbit coupling is left out, which can move the gradients at and beside Sn. In our tests it moved some heavy elements' by next to nothing, and Bi's in Bi₂Se₃ by over half."], "structure": {"cell": {"a": 7.681, "c": 4.373}, "sites": [["La", "3f", 0.395, 0, 0], ["Ni", "1a", 0, 0, 0], ["Sn", "3g", 0.7663, 0, 0.5], ["Ge", "2d", "1/3", "2/3", 0.5]], "relaxed_in": "r²SCAN", "starting_structure": "a calculated one from the Alexandria database"}, "values": {"sites": {"Sn": {"isomer_shift_mm_per_s": 2.13, "quadrupole_splitting_mm_per_s": 1.13, "Vzz_1e21_V_per_m2": -12.4, "asymmetry": 0.79, "Vzz_axis": "along c"}}}, "ground_state": {"method": "r²SCAN", "program": "dft", "energy_above_hull_meV_per_atom": 122, "magnetic_order": "none"}, "notes_on_the_results": {"notes": ["By Löwdin's projections, Sn's valence shell holds 1.43 s and 2.69 p electrons, of which the p orbital along the axis of Vzz holds 1.04 electrons, and the two across it 0.82 each on average. These counts move charge from anions to cations, so they compare only between sites with like neighbours, and to about 0.03 electron. In our tests such counts followed large changes of a gradient, but not always those of about 10%. In a few test crystals an s electron was worth about +3.6 mm/s of shift, and a p electron −0.4."]}, "run_times": {"this_property": ["r²SCAN single point with electric field gradients (9 atoms, 2,299 k-points): 19 s on 16 vCPUs (AMD EPYC).", "r²SCAN single point with electric field gradients (9 atoms, 1,215 k-points): 92 s on 4 vCPUs (Intel Xeon).", "r²SCAN single point (9 atoms, 539 k-points): 68 s on 4 vCPUs (Intel Xeon).", "Together these used 16 vCPU-minutes."]}}